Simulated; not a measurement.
{"formula": "MgHgO2", "space_group": "C2/c", "property": "point defect", "of": {"defect": "Hg vacancy"}, "method": {"name": "r²SCAN supercell at one k-point, searched from several starting structures in PBEsol, corrected for its size, and set against HSE06's band edges", "program": "VASP 6.6.1, with our DFT code for the band edges and the permittivity, and pydefect 0.10.1 for the correction", "known_error": "This sort of defect wasn't checked systematically, but donors' levels deeper than 0.1 eV were 0.4 eV from measured ones on average, and anion vacancies' 0.6 eV, and localised holes were up to 0.8 eV too deep; formation energies were 0.5 eV off for Schottky and Frenkel pairs, nearly all in halides, and a like calculation of neutral oxygen vacancies was 0.8 eV off."}, "notes": ["Charges from +2 to −2 were calculated, in a supercell of 64 atoms whose images lie 10.0 Å apart. There, at one mean-value k-point, away from Γ, VASP relaxed 21 defect structures with PBEsol, and then, with r²SCAN, the best at each charge that the defect held. A relaxation stops, often at its first step in the second functional, once it is predicted to gain under 4 meV more in the first or 8 meV in the second, and that gain is counted. One that runs out of steps may have up to 50 meV left. The size correction (after Kumagai and Oba) uses a static permittivity of 8.8 to 11.8 by axis.", "At a charge of 0 or above, the vacancy's holes can bond the anions around it in many ways. So further starting structures brought those anions together, or moved one towards the empty site. The most promising new structures, if any, were also relaxed in r²SCAN, and count where it finds them clearly lower. A still lower one isn't ruled out.", "The remaining notes are on the crystal's structure and ground state.", "The gap in r²SCAN is typically 20 to 30% too narrow, by our tests."], "caution": "Some of these results are doubtful; see the notes after them.", "structure": {"cell": {"a": 12.471, "b": 3.141, "c": 5.713, "beta": 111.36}, "sites": [["Mg", "4c", 0.25, 0.25, 0], ["Hg", "4a", 0, 0, 0], ["O", "8f", 0.1598, 0.2361, 0.5985]], "relaxed_in": "r²SCAN", "starting_structure": "a calculated one from the Alexandria database"}, "values": {"host_band_gap_eV": 3.31, "stable_charges": null, "transition_levels": [{"charges": "+1/0", "above_valence_band_eV": null, "below_conduction_band_eV": null}, {"charges": "0/-1", "above_valence_band_eV": null, "below_conduction_band_eV": null}, {"charges": "-1/-2", "above_valence_band_eV": 1.6, "below_conduction_band_eV": 1.7, "kind": "hole localised at the defect"}], "formation_energy_with_fermi_level_at_valence_band_top_eV": {"+2": 0.69, "+1": 0.67, "0": null, "-1": 2.95, "-2": 4.55}, "formation_energy_with_fermi_level_in_mid_gap_eV": null, "growth_for_these_energies": {"chemical_potentials_from_elements_at_0_K_eV": {"Hg": 0.0}, "in_equilibrium_with": ["the phases into which the crystal would decompose, in its place", "elemental Hg", "solid HgO from the Materials Project"]}, "unpaired_electrons": {"+1": 1, "0": 0, "-1": 1, "-2": 0}, "capture_of_a_carrier": {"charge_before": -1, "captures": "electron", "zero_phonon_line_eV": 1.7, "relaxation_energy_eV": 0.91, "mean_phonon_energy_meV": 43, "huang_rhys_factor": 21.3, "classical_barrier_to_nonradiative_capture_eV": 0.17, "emission_peak_if_radiative_eV": 0.79, "emission_width_at_300_K_eV": 0.57}}, "ground_state": {"method": "r²SCAN", "program": "our DFT code", "energy_above_hull_meV_per_atom": 48, "magnetic_order": "none"}, "notes_on_the_results": {"notes": ["The perfect crystal gains by a distortion that a defect or a carrier set off in another calculation, so it is probably unstable at 0 K, and these numbers are for the undistorted form.", "Aligned by the mean electrostatic potential, HSE06's valence-band top lies 0.61 eV below r²SCAN's, and its conduction-band bottom 0.30 eV above r²SCAN's, whose gap is 2.39 eV with the supercell's settings. These values leave out spin–orbit coupling, which hardly changes the ground state's gap. Unless it is said below, a deep level stays put while those edges move, so its depth changes by that edge's shift.", "The charges' crossing (+1/−2) lies 1.29 eV above the valence-band top. At the level (−1/−2) the hole is localised on a pair of O that were 3.03 Å apart. Its energy is taken from the orbital that it empties, in the distorted cell with that orbital filled, since r²SCAN would spread it out, and moves with the valence-band top from r²SCAN to HSE06.", "At a charge of −2, one Hg atom nearby moves 1.4 Å, to lie between two empty sites, and then has 2 O at 2.04 Å, while one other Hg atom moves 1.4 Å towards the site. At a charge of +1, with one unpaired electron and 91% of the atoms' spin on two O, one O atom nearby moves 2.7 Å, into the empty site, and then has 1 O at 1.35 Å. At a charge of −1 the defect has the localised hole. It is shared by two O, which close from 3.03 to 2.67 Å and hold 42% of its orbital each.", "At a charge of 0 it or the atoms near it can rearrange, but the best such structure that was found misses being stable by 0.31 eV where it comes nearest: one O atom nearby moves 2.7 Å, into the empty site, and then has 1 O at 1.50 Å.", "By these energies the crystal can't form from O₂ at 1000 K and 1 bar (−1.10 eV for O), so, of the growths that its competing phases allow, the one that needs the least of that gas is taken, whether or not it is the best. These energies put the crystal 46 meV per atom above its competing phases of other formulas, so it is taken as level with them, which narrows the chemical potentials' range or fixes them.", "At a charge of −1 the defect can capture an electron from the conduction-band bottom, which frees 1.70 eV. The atoms then move, by 5.8 amu^½ Å in mass-weighted distance, and give 0.91 eV to phonons, so the emission peaks at 0.79 eV. Of that relaxation, 0.36 eV is the correction for the cell's size, mostly for the ions' polarisation beyond it. The motion and its forces are only those within the cell. By the forces that set off that motion, the phonons' mean energy is 43 meV, and so the Huang–Rhys factor is 21. That makes the band 0.47 eV wide at half its height in the cold, and 0.57 eV at 300 K. The two states' parabolas cross 0.17 eV up, which is the classical barrier to capture without light. Any error in HSE06's gap passes into these energies. Stiff modes rule the phonons' mean energy, so the Huang–Rhys factor is a lower bound. In our tests in GaN, this method's emission peaks were 0.15 to 0.9 eV too low.", "The closed shell at a charge of 0 came out unstable beside a stable open one, from whose structure it wasn't started. So a lower form or spin of it may have been missed, and its energy and levels aren't settled. That charge may be the lowest in mid-gap, so the energy there isn't settled. Whether the perfect crystal traps a hole as deeply isn't known.", "These numbers aren't settled, and are only for information. The charges that came out stable are +1, −1 and −2. With the Fermi level at the valence-band top, the formation energy came out at 2.12 eV at a charge of 0. Counted from the valence-band top, the runs put the level (+1/−1) at 1.14 eV. In mid-gap the formation energy came out at 1.24 eV.", "With the Fermi level less than 1.03 eV below the conduction-band bottom its energy is below zero, so it would form until it had pushed the Fermi level back.", "Only the nearest neighbours are listed, so longer bonds may be left out. HSE06 often makes so wide a gap too narrow, by a few tenths of an eV or, in the widest, by over 2 eV, so levels may lie further from one edge or both than is given, and one just inside the true gap may be missed. The edges' error also passes into the formation energies of charged states, and of those with a shallow or localised carrier.", "The remaining notes are on the crystal's structure and ground state.", "The crystal lies 48 meV per atom above another structure of this formula, one built by analogy with a form of CaHgO₂, in space group R-3m."]}, "run_times": {"this_property": ["Our DFT code, r²SCAN single point (8 atoms, 80 k-points): 8 s on 4 vCPUs (AMD EPYC).", "Our DFT code, HSE06 single point with band energies (8 atoms, 80 k-points, bands at 2 k-points): 36 s on 16 vCPUs (AMD EPYC).", "Our DFT code, r²SCAN single point with band energies (8 atoms, 225 k-points, bands at 4 k-points): 12 s on 4 vCPUs (AMD EPYC).", "Our DFT code, r²SCAN DFPT Γ-point phonons, permittivity and Born charges with their ground state (8 atoms, 160 k-points, further k-points of its own for the field's response): 24 s on 16 vCPUs (AMD EPYC).", "pydefect, finite-size charge corrections, 27 runs: 2 to 3 s each on 4 vCPUs, summing to 62 s.", "Its runs, timed or not, include those on the perfect crystal, and any on an element, but not those behind its hull of competing phases."]}}